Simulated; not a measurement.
{"material": "amorphous SmTaO₄ on 4H-SiC", "family": "amorphous insulators on GaN and silicon carbide", "design": {"channel": "4H-SiC", "host": "Ta", "guest": "Sm", "share": 0.5, "nitrogen": 0}, "what": "one cell of amorphous SmTaO₄", "formula": "Sm16Ta16O64", "method": "Quenched from the melt with the learned potential PET-MAD, which also gave the vibrations, and relaxed with its cell in r²SCAN (our DFT code). The gap with vibrations is from one snapshot, so its difference from the gap at rest is noisy. A gap is at Γ. It passes over one filled level for every 20 anions, and up to as many empty ones that are spread over fewer than ten atoms. The optical permittivity is from r²SCAN in VASP.", "check_against_measurements": {"summary": "Barriers for holes were compared with 18 photoemission values from three groups, mostly of simple oxides on GaN. A change of insulator within one group's values was 0.63 eV off, against 1.03 eV for predicting no change, but among the metal oxides alone it was hardly better than predicting no change. Barriers for electrons failed the same check (1.6 eV off, no better than no change), and oxynitrides, the interface's own dipole and the other properties are unchecked.", "properties": {"barrier for holes": {"bar": "missed, with an error in a change of 0.63 eV, where 0.5 was allowed and predicting no change gives 1.03", "least_change_taken_as_resolved": "0.65 eV"}}, "failed": {"barrier for electrons": "an error in a change of 1.63 eV, against a bar of 0.50 and 1.60 for predicting no change"}}, "known_limit": "Against 12 measured cases on GaN and SiC, ten of this method's conduction edges were within about 0.8 eV, as often high as low. MgO's was about 3 eV too low, and that of an oxide of Al and Ti 1.5 eV too high. So a change in the barrier for electrons between insulators was no better than predicting none. Where our DFT code holds a lanthanide's 4f shell in the core, it uses pslibrary's PAW files with an added f projector. That projector was set by agreement with VASP, so a repeat in VASP isn't wholly independent.", "caveats": ["The learned potential treated Sm as Y. DFT has Sm with its 4f shell in the core, so the edges leave out any 4f levels.", "By our own rule, a cell is partly crystallised if its cations' strongest Bragg peak is over half a perfect crystal's. Glassy ones have 0.15 to 0.4 of it, and some lie between.", "The hybrid's gaps of these glasses can miss those of real films by about 2 eV either way. Silica's is 9.9 eV against a measured 8.9 (Afanas'ev and Stesmans, 2000), and MgO's barriers on GaN are 2.3 eV for holes and 0.1 for electrons, against a measured 1.2 and 2.8 (Supardan and colleagues, 2019)."], "quench_ps": 14.7, "partly_crystallised": false, "density_g_cm3": 7.186, "optical_permittivity_zz": 3.856, "gap_ev": {"r2scan": 4.246, "hse06": 5.342, "dielectric_dependent_pbe0": 6.197, "dielectric_dependent_pbe0_with_vibrations": 5.914}, "cations": {"Sm": {"anions_around": 6.625, "median_bond_angstrom": 2.368}, "Ta": {"anions_around": 5.5, "median_bond_angstrom": 1.952}}, "largest_force_left_ev_angstrom": 0.034, "structure_from_learned_potential": {"lattice_angstrom": [[11.165, 0.0, 0.0], [0.0, 11.165, 0.0], [0.0, 0.0, 11.165]], "sites_fractional": [["Sm", 0.093, 0.3732, 0.3961], ["O", 0.7563, 0.5955, 0.5362], ["O", 0.9929, 0.5504, 0.0151], ["O", 0.0629, 0.1307, 0.8143], ["Sm", 0.7412, 0.9687, 0.0714], ["Ta", 0.7443, 0.9569, 0.3739], ["Ta", 0.0612, 0.8534, 0.1112], ["Ta", 0.0597, 0.0082, 0.4148], ["O", 0.5883, 0.0208, 0.683], ["O", 0.7064, 0.343, 0.4676], ["O", 0.1144, 0.9419, 0.9732], ["Ta", 0.7318, 0.9953, 0.7709], ["O", 0.377, 0.2755, 0.0322], ["O", 0.5453, 0.3407, 0.8922], ["O", 0.2639, 0.3048, 0.2997], ["Ta", 0.4989, 0.6412, 0.8058], ["Ta", 0.4653, 0.9928, 0.2146], ["O", 0.7724, 0.1558, 0.7556], ["Sm", 0.5685, 0.6644, 0.4733], ["O", 0.4032, 0.8656, 0.1299], ["O", 0.8379, 0.8923, 0.6904], ["O", 0.4928, 0.2375, 0.3166], ["O", 0.6454, 0.5517, 0.3216], ["O", 0.7855, 0.1702, 0.0325], ["O", 0.314, 0.0676, 0.8601], ["Sm", 0.0534, 0.4647, 0.8546], ["O", 0.6883, 0.3709, 0.6824], ["O", 0.3412, 0.9728, 0.636], ["Ta", 0.8117, 0.4462, 0.5878], ["Sm", 0.0224, 0.9278, 0.7808], ["Sm", 0.3389, 0.4155, 0.5879], ["O", 0.2681, 0.755, 0.6001], ["O", 0.1751, 0.5183, 0.7113], ["O", 0.8119, 0.6225, 0.1746], ["Sm", 0.2242, 0.134, 0.6752], ["Sm", 0.5836, 0.2708, 0.0786], ["O", 0.5567, 0.075, 0.1005], ["Sm", 0.2234, 0.1149, 0.0226], ["O", 0.649, 0.6074, 0.8548], ["O", 0.4338, 0.2247, 0.5401], ["Sm", 0.7344, 0.4297, 0.8584], ["O", 0.6351, 0.9373, 0.8986], ["O", 0.7045, 0.0836, 0.4651], ["O", 0.2336, 0.0587, 0.4411], ["O", 0.7071, 0.4419, 0.0485], ["Ta", 0.3756, 0.3798, 0.8871], ["Ta", 0.1416, 0.6493, 0.6106], ["O", 0.0823, 0.9668, 0.2309], ["O", 0.7025, 0.2993, 0.2398], ["O", 0.0408, 0.7119, 0.2252], ["O", 0.9028, 0.8475, 0.0747], ["O", 0.703, 0.8134, 0.4603], ["Ta", 0.3216, 0.8944, 0.4852], ["O", 0.4152, 0.7682, 0.8918], ["Ta", 0.9295, 0.1694, 0.923], ["Sm", 0.6252, 0.2022, 0.5993], ["O", 0.5153, 0.435, 0.1821], ["O", 0.5241, 0.7232, 0.6657], ["O", 0.437, 0.007, 0.391], ["O", 0.626, 0.9148, 0.2525], ["O", 0.0337, 0.7416, 0.7074], ["O", 0.4066, 0.7686, 0.4113], ["O", 0.9393, 0.4073, 0.2512], ["O", 0.2086, 0.7443, 0.0627], ["O", 0.2119, 0.4046, 0.9585], ["Ta", 0.3725, 0.7052, 0.0628], ["O", 0.8724, 0.9999, 0.8962], ["Sm", 0.8737, 0.7545, 0.5523], ["Sm", 0.3056, 0.4289, 0.1519], ["Sm", 0.8792, 0.2206, 0.2142], ["O", 0.1744, 0.8536, 0.4082], ["Sm", 0.4455, 0.9453, 0.8023], ["O", 0.0703, 0.0063, 0.5912], ["O", 0.3108, 0.2968, 0.7573], ["O", 0.0281, 0.1831, 0.0588], ["Ta", 0.5909, 0.3794, 0.348], ["O", 0.0152, 0.163, 0.3692], ["O", 0.9125, 0.3307, 0.885], ["Ta", 0.3429, 0.1879, 0.3954], ["O", 0.3533, 0.6171, 0.2058], ["O", 0.3942, 0.55, 0.9705], ["O", 0.487, 0.4676, 0.4646], ["O", 0.4281, 0.4987, 0.7476], ["O", 0.0297, 0.657, 0.4824], ["O", 0.5595, 0.6866, 0.0908], ["Sm", 0.2092, 0.6672, 0.3326], ["O", 0.2198, 0.5322, 0.4792], ["O", 0.2182, 0.2703, 0.5192], ["Ta", 0.9728, 0.5582, 0.176], ["O", 0.8232, 0.0343, 0.2409], ["O", 0.3254, 0.0903, 0.202], ["O", 0.1386, 0.5056, 0.2385], ["O", 0.881, 0.5056, 0.7328], ["O", 0.9136, 0.913, 0.4259], ["Ta", 0.6529, 0.5636, 0.1498], ["O", 0.9516, 0.3835, 0.5278]]}, "structure_after_r2scan": {"lattice_angstrom": [[11.088, 0.008, -0.02], [0.008, 11.352, -0.339], [-0.02, -0.339, 11.622]], "sites_fractional": [["Sm", 0.0843, 0.3819, 0.3929], ["O", 0.7574, 0.6041, 0.5585], ["O", 0.99, 0.55, 0.0237], ["O", 0.068, 0.1348, 0.8385], ["Sm", 0.7446, 0.9581, 0.0621], ["Ta", 0.7474, 0.9479, 0.3595], ["Ta", 0.0672, 0.8465, 0.1086], ["Ta", 0.064, 0.0075, 0.4113], ["O", 0.6044, 0.0462, 0.6831], ["O", 0.7154, 0.3604, 0.4588], ["O", 0.1192, 0.9378, 0.981], ["Ta", 0.7408, 0.0213, 0.7761], ["O", 0.3685, 0.2694, 0.0196], ["O", 0.5384, 0.3242, 0.8896], ["O", 0.2671, 0.3146, 0.3], ["Ta", 0.5021, 0.6308, 0.8179], ["Ta", 0.4685, 0.9843, 0.2155], ["O", 0.7854, 0.1803, 0.8049], ["Sm", 0.5679, 0.6638, 0.4879], ["O", 0.3871, 0.8634, 0.1358], ["O", 0.8472, 0.9253, 0.6867], ["O", 0.5003, 0.2432, 0.3665], ["O", 0.64, 0.5549, 0.3253], ["O", 0.7831, 0.1677, 0.0426], ["O", 0.2988, 0.0373, 0.8283], ["Sm", 0.0555, 0.4762, 0.855], ["O", 0.6885, 0.3578, 0.6699], ["O", 0.369, 0.9705, 0.6134], ["Ta", 0.8072, 0.4514, 0.5948], ["Sm", 0.0367, 0.9319, 0.7913], ["Sm", 0.3315, 0.42, 0.5933], ["O", 0.2579, 0.7663, 0.595], ["O", 0.1809, 0.5358, 0.7106], ["O", 0.8044, 0.622, 0.1811], ["Sm", 0.2393, 0.1298, 0.6539], ["Sm", 0.5783, 0.261, 0.075], ["O", 0.5524, 0.0633, 0.1029], ["Sm", 0.215, 0.1175, 0.9892], ["O", 0.6533, 0.5942, 0.8553], ["O", 0.4059, 0.2131, 0.5549], ["Sm", 0.7335, 0.4021, 0.857], ["O", 0.6411, 0.9469, 0.8816], ["O", 0.7075, 0.0797, 0.4435], ["O", 0.2436, 0.0604, 0.4391], ["O", 0.691, 0.4413, 0.0487], ["Ta", 0.374, 0.3793, 0.8846], ["Ta", 0.14, 0.6559, 0.6086], ["O", 0.0836, 0.9575, 0.2314], ["O", 0.6905, 0.2937, 0.2411], ["O", 0.0445, 0.712, 0.2179], ["O", 0.9107, 0.836, 0.0638], ["O", 0.7023, 0.8147, 0.4489], ["Ta", 0.333, 0.8969, 0.4704], ["O", 0.4302, 0.7663, 0.9054], ["Ta", 0.9264, 0.1772, 0.9356], ["Sm", 0.6053, 0.2036, 0.5624], ["O", 0.5078, 0.4276, 0.1929], ["O", 0.5156, 0.7211, 0.6868], ["O", 0.4526, 0.9817, 0.3852], ["O", 0.6271, 0.905, 0.2404], ["O", 0.0255, 0.7434, 0.7042], ["O", 0.4014, 0.7527, 0.4141], ["O", 0.9284, 0.4127, 0.246], ["O", 0.2044, 0.7347, 0.0429], ["O", 0.2154, 0.4143, 0.9592], ["Ta", 0.3693, 0.7042, 0.0592], ["O", 0.8786, 0.0029, 0.9015], ["Sm", 0.8749, 0.7716, 0.5515], ["Sm", 0.2972, 0.4272, 0.148], ["Sm", 0.8771, 0.2149, 0.2211], ["O", 0.1789, 0.8605, 0.4018], ["Sm", 0.4565, 0.923, 0.78], ["O", 0.0742, 0.0123, 0.579], ["O", 0.2944, 0.3004, 0.7613], ["O", 0.0262, 0.1844, 0.0687], ["Ta", 0.593, 0.3878, 0.35], ["O", 0.0194, 0.1584, 0.3693], ["O", 0.9244, 0.338, 0.9101], ["Ta", 0.3324, 0.1978, 0.39], ["O", 0.3422, 0.6207, 0.1919], ["O", 0.4024, 0.5506, 0.9625], ["O", 0.4904, 0.468, 0.4755], ["O", 0.4356, 0.4867, 0.7546], ["O", 0.0325, 0.6678, 0.4795], ["O", 0.5564, 0.6798, 0.0999], ["Sm", 0.2084, 0.6676, 0.3403], ["O", 0.2138, 0.5341, 0.4835], ["O", 0.2088, 0.277, 0.5052], ["Ta", 0.9679, 0.5594, 0.1772], ["O", 0.8258, 0.0213, 0.2338], ["O", 0.3455, 0.1031, 0.2334], ["O", 0.1303, 0.5055, 0.2415], ["O", 0.876, 0.4914, 0.7426], ["O", 0.9156, 0.915, 0.4161], ["Ta", 0.6459, 0.5601, 0.1569], ["O", 0.9507, 0.3994, 0.5333]]}, "run_times": ["r²SCAN and HSE06 on the channel's crystal in our DFT code (8 atoms): 8 s on 16 vCPUs (Intel Xeon).", "melt, quench and vibrations of the glass with PET-MAD, 6 runs (96 atoms): 1,898 to 2,671 s each on 4 vCPUs (AMD EPYC, Intel Xeon).", "r²SCAN relaxation of the glass in our DFT code, 6 runs (96 atoms): 141 to 667 s each on 16 vCPUs (AMD EPYC, Intel Xeon).", "levels of the glass in our DFT code, once with HSE06 and twice with dielectric-dependent PBE0, 6 runs (96 atoms): 195 to 432 s each on 16 vCPUs (AMD EPYC, Intel Xeon).", "melt and quench of the insulator on the channel with PET-MAD, 10 runs (270 atoms): 697 to 2,764 s each on 16 vCPUs (AMD EPYC, Intel Xeon).", "r²SCAN relaxation of the stack in our DFT code, 10 runs (366 atoms): 215 to 384 s each on 16 vCPUs (AMD EPYC, Intel Xeon)."]}